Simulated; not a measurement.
{"formula": "Sr2RhTaO6", "space_group": "Fm-3m", "property": "refractive index and optical absorption", "method": {"name": "r²SCAN by independent particles, moved to HSE06's gap, without excitons, local fields, phonons or spin–orbit coupling", "program": "dft", "known_error": "In our tests on 54 crystals with direct gaps over 1.2 eV, it missed the refractive index measured below the gap by 3% on average, while Abbe numbers were about a quarter too high, and absorption near the edge was often only half the measured."}, "notes": ["If this gap lies between the filled and the empty d levels of Rh, excitations within that shell can absorb light far below it.", "The onsets share the error of HSE06's gap. In our tests on 13 compounds of Ru, Rh or Os without moments, to which it gave under 2.3 eV, HSE06's gap was always wider than the measured one, by 0.35 eV on average.", "The remaining notes are on the crystal's structure and ground state.", "In our tests on compounds of Rh, Ir, Pd, Pt or Au with oxygen or a halogen, the gap in r²SCAN was typically 30 to 50% narrower than HSE06's, which may itself be too wide."], "caution": "Some of these results are doubtful; see the notes after them.", "values": {"refractive_index_at_long_wavelengths": 2.19, "electronic_permittivity": 4.78, "refractive_index_at_589_nm": 2.25, "abbe_number": 27, "onset_of_direct_absorption_at_1_per_μm_eV": 3.87, "onset_above_band_gap_eV": 0.56, "onset_of_direct_absorption_at_10_per_μm_eV": 4.83, "direct_absorption_at_589_nm_per_μm": 0, "efficiency_of_an_ideal_solar_cell_0.5_μm_thick_by_direct_absorption_percent": 0.6}, "structure": {"cell": {"a": 7.953}, "sites": [["Sr", "8c", 0.25, 0.25, 0.25], ["Rh", "4a", 0, 0, 0], ["Ta", "4b", 0.5, 0.5, 0.5], ["O", "24e", 0.2529, 0, 0]], "relaxed_in": "r²SCAN", "starting_structure": "a calculated one from the Alexandria database"}, "ground_state": {"method": "r²SCAN", "program": "dft", "energy_above_hull_meV_per_atom": 9, "magnetic_order": "none"}, "notes_on_the_results": {"notes": ["Every transition is moved up by 1.54 eV, which makes the least direct gap 3.31 eV, as in HSE06. That is also its band gap, to within 0.02 eV.", "The transition across r²SCAN's least direct gap, at X, is forbidden or nearly so: its Kane energy 2|p|²/m is under 0.01 eV. The first transition at that point whose mean Kane energy is 1 eV or more lies 2.53 eV higher.", "Direct absorption that is under 1 per μm, but can still matter in a thick piece, begins at the least direct gap of 3.31 eV.", "Up to 10 eV, the mean ε₂, smoothed by 0.1 eV, has peaks of 0.79 at 4.8 eV, 11 at 5.7 eV, 7.4 at 7.3 eV and 9.5 at 8.0 eV.", "Spin–orbit coupling, which is left out, narrows the least direct gap by 0.05 eV, and may move the onsets by as much.", "The remaining notes are on the crystal's structure and ground state.", "The crystal lies 9 meV per atom above another structure of this formula, one from our own calculations in space group P2_1/c."]}, "run_times": {"this_property": ["HSE06 single point (10 atoms, 4×4×4 k-mesh): 7 s on 16 vCPUs (AMD EPYC).", "r²SCAN single point with independent-particle optics, 2 runs (10 atoms, 5×5×5 k-mesh): 7 s (1 k-point for the optics, 35 empty bands) and 38 s (49 empty bands, k·p interpolation between the k-points) on 4 vCPUs (AMD EPYC).", "Together these used 4.9 vCPU-minutes."]}}